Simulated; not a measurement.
{"material": "amorphous Ge₃₉P₁₂Se₂₇S₂₂", "nominal_atomic_percent": {"Ge": 39.0, "P": 12.0, "S": 22.0, "Se": 27.0}, "how_its_cells_were_made": "A learned potential (a NEP) cooled 6 melts of about 100 atoms (starting temperature 1200 K) at 0.7 K/ps, under 0.3 GPa, and another, PET-MAD, annealed them. VASP, in r²SCAN+rVV10 without spin, then relaxed each glass's atoms and volume at 0 K. The melts were cooled under a load, which was chosen to bring six trial glasses near their measured densities. So fast a quench leaves more disorder than a real glass has, and the composition may really crystallise or unmix.", "cell": "Number 4 of 6. One cell's values scatter about the glass's.", "atoms_in_the_cell": {"Ge": 39, "P": 12, "S": 22, "Se": 27}, "structure": {"method": "A learned potential's quench, last relaxed in r²SCAN+rVV10 by our DFT code.", "cubic_cell_side_angstrom": 13.634, "positions_angstrom": {"Ge": [[8.26, 6.11, 10.47], [1.37, 0.81, 7.57], [7.48, 4.1, 4.91], [6.1, 7.0, 11.67], [13.51, 7.63, 3.59], [10.55, 9.76, 12.47], [11.88, 12.77, 11.21], [13.13, 4.74, 9.83], [2.31, 5.07, 1.42], [8.56, 12.46, 6.32], [6.96, 10.75, 3.61], [9.78, 3.82, 7.67], [13.36, 0.77, 2.95], [2.03, 7.58, 0.92], [7.05, 2.6, 10.3], [6.7, 0.15, 1.5], [1.24, 0.85, 4.97], [1.22, 13.54, 13.31], [11.8, 5.22, 7.08], [12.0, 12.12, 5.42], [12.59, 4.12, 3.57], [11.2, 8.61, 4.51], [11.4, 8.01, 10.63], [2.58, 3.37, 10.14], [2.48, 5.94, 7.85], [3.68, 8.31, 8.12], [2.8, 12.07, 10.34], [4.25, 1.81, 12.89], [5.67, 9.84, 10.12], [4.35, 2.1, 5.61], [6.1, 4.74, 1.42], [12.38, 12.29, 8.87], [2.22, 6.46, 11.42], [7.99, 12.84, 9.77], [12.49, 6.53, 0.34], [5.38, 7.84, 1.72], [10.4, 12.37, 1.58], [9.5, 13.18, 11.74], [10.42, 6.3, 5.22]], "P": [[11.53, 5.92, 11.82], [9.33, 10.73, 3.17], [1.17, 9.7, 6.26], [9.41, 2.95, 11.1], [7.51, 3.31, 2.61], [5.72, 1.94, 2.69], [0.4, 10.99, 4.57], [0.55, 9.86, 8.35], [1.02, 11.99, 8.59], [10.05, 10.74, 5.27], [9.59, 4.93, 12.08], [9.72, 8.62, 2.57]], "S": [[6.96, 9.18, 11.76], [10.77, 5.29, 3.18], [11.4, 13.62, 3.8], [2.59, 1.42, 0.68], [8.98, 11.49, 13.14], [12.51, 10.95, 12.25], [6.6, 11.25, 5.7], [0.64, 7.76, 5.88], [1.43, 8.94, 2.59], [5.96, 8.47, 8.38], [2.2, 11.73, 12.58], [7.64, 1.08, 8.65], [1.23, 3.25, 8.4], [6.1, 8.66, 3.65], [0.53, 7.83, 12.83], [8.13, 6.22, 5.25], [5.91, 0.9, 4.51], [2.67, 2.42, 4.2], [0.86, 6.74, 9.48], [8.78, 0.36, 2.15], [3.64, 1.49, 10.75], [0.09, 12.77, 1.44]], "Se": [[5.3, 4.26, 5.93], [1.06, 5.38, 3.6], [8.93, 2.48, 5.82], [2.2, 12.31, 4.37], [3.85, 0.74, 7.45], [1.15, 4.13, 11.9], [13.39, 0.94, 11.71], [7.63, 4.5, 8.71], [11.63, 0.12, 7.17], [5.02, 4.09, 13.01], [12.63, 3.27, 5.76], [5.68, 12.18, 9.91], [6.06, 0.3, 12.83], [11.9, 10.07, 8.07], [8.95, 11.16, 8.46], [3.27, 9.45, 10.36], [3.38, 10.03, 6.41], [10.87, 2.41, 9.46], [9.63, 7.47, 9.1], [11.47, 8.94, 1.06], [5.67, 11.71, 1.88], [4.13, 5.05, 9.6], [12.68, 2.68, 1.7], [9.63, 1.66, 12.94], [7.21, 6.72, 0.52], [4.37, 5.86, 2.77], [3.96, 8.85, 0.16]]}}, "density": {"method": "The volume that VASP's r²SCAN+rVV10 gave after the learned potential's quench.", "known_error": "It was about 4% under the measured density in 32 chalcogenide glasses and films.", "g_per_cm3": 3.96}, "thermal_conductivity": {"method": "Calculated by the harmonic theory of Allen and Feldman, in r²SCAN+rVV10 without spin, by our plane-wave PAW DFT code. That relaxed the cell's atoms again at its volume, to 0.003 eV/Å, and found its force constants by perturbation theory, at 300 eV and Γ. They were interpolated to 4×4×4 wavevectors, with the long-ranged forces of the Born charges. A mode's diffusivity sums its couplings to the others by the heat flux, and we gave that sum's delta function a Gaussian's standard deviation of 0.52 meV, which is four spacings of the lower half of the modes. The modes have Bose–Einstein statistics, and the structure is frozen at every temperature. Anharmonicity, the long free paths of sound waves, any electrons' heat and a film's interfaces are left out.", "known_error": "It usually reads low, and it failed its check on changes. For about 35 chalcogenide glasses and films at room temperature, it gave a median of about 0.75 of the measured value, and 0.6 to 1.15 for eight in ten. Most bulk selenides read about 0.7, as did Ge₂Sb₂Te₅, the best-measured film, while one laboratory's films and two Te-rich glasses mostly read high. It followed the changes among bulk Ge–Ga–Se glasses, but among like tellurides it did worse than assuming none. Other temperatures are unchecked, and many such glasses soften or crystallise below 600 K.", "at_300_k_w_per_m_k": 0.229, "along_x_y_and_z_at_300_k_w_per_m_k": [0.216, 0.249, 0.221], "by_temperature_w_per_m_k": {"100 K": 0.197, "150 K": 0.214, "200 K": 0.222, "250 K": 0.226, "300 K": 0.229, "400 K": 0.231, "500 K": 0.232, "600 K": 0.233}}, "dielectric_response": {"method": "Perturbation theory in r²SCAN+rVV10 by our DFT code, on one shifted k-point, with the ions' part from the harmonic modes at Γ. One soft mode can dominate that part in a cell.", "known_error": "These weren't checked against measurements, and defect levels in a quenched cell's gap can inflate them. In 99 chalcogenide cells the electronic constant was a median 6% above that of a method in VASP, and the static one 9%. In this cell, the program warned that the k-points may be too few for this response.", "electronic_dielectric_constant": 9.5, "static_dielectric_constant": 16.9, "mean_born_charges_e": {"Ge": 2.23, "P": -0.2, "S": -1.91, "Se": -1.58}}, "run_times": ["r²SCAN+rVV10 relaxation, perturbation theory with a field and Allen–Feldman sums in our DFT code (100 atoms): 610 s on 16 vCPUs (AMD EPYC)."]}